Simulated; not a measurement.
{"fragment": "HCOOH", "formula": "CH2O2", "covered_by": "C*, 4 in the cell, or 4.0 a nm²", "face": "Rh(111)", "about": "Part of a network of reactions for the thermal atomic layer deposition of Rh on itself. The slab was cut from the crystal at rev-vdW-DF2's lattice (a = 3.811 Å), and is 6.6 Å thick, with its lowest 50% of atoms held. In rev-vdW-DF2's tests of this slab with Cl, CO and an adatom, a finer k-mesh than the energies' moved an energy of adsorption by up to 0.01 eV (0.6%), a wider cell (where the site was the same) by 0.04 eV (2.1%), and more held layers by 0.06 eV (3.0%), where the percentages are of those energies' mean size. The clean slab has no moment in rev-vdW-DF2, but r²SCAN+rVV10 has a magnetic state that is 3 meV an atom lower, which isn't used.", "method": "Plane-wave PAW DFT in our DFT code. rev-vdW-DF2 made the structures and vibrations, from starts that learned potentials proposed, and r²SCAN+rVV10, optB88-vdW and RPBE are single points on those structures. optB88-vdW is close kin to rev-vdW-DF2, so their agreement shows little. RPBE has no dispersion, so it binds large fragments too weakly, to the slab and to each other. A star marks what is adsorbed. Energies are electronic, with no zero-point energy unless they say so. PET-MAD ran with D3 dispersion. The slab is Rh64, with its lowest 32 atoms held, in a cell of 1.01 nm² by 25 Å, with a dipole correction. Its k-mesh is 2×2 shifted for structures and 3×3 shifted for energies, which are extrapolated from a Gaussian smearing of 0.2 eV. Each energy had a search for lower electronic states. rev-vdW-DF2's also tested for a magnet, and the other methods have spin only where it found one. In a bond or a structure the slab's atoms are marked (s) and the layer's (l), and z is from the slab's highest atom under the layer alone. Atoms count as bonded within 1.22 times the sum of their covalent radii plus 0.1 Å, and hollows of different stacking aren't told apart. Wavenumbers are with the slab held still, so by the reduced mass the stretch of a bond to one of its atoms is too low, by up to about half where that atom is much the lighter. The layer is held still too, so the stretch of a heavy atom's bond to one of its light atoms can be several times too low. The layer's copies are spectators, and whatever the equation names is added to them. Every structure has that same count, which stay whole on the slab but are arranged anew, and its energy is taken against the layer alone, as its own search arranged it, which needn't be the lowest way. What is added can squeeze the spectators into the rest of a small cell, which can cost more than on a wide face at this coverage. Only a metal atom that is added, bare or in a complex, may bond to spectators, and not if one of its ligands is their like. Any other bond to one counts as another species, and so as another step. Whether such a layer would form, or last at a process's temperature, isn't tested here.", "the_layer_alone_in_rev-vdW-DF2": {"copies_by_their_bonds": {"C to 3 Rh": 4}}, "known_errors": ["Against 9 binding energies of H, O and small molecules on Ru, Rh and Ir, derived from measurements, the mean absolute error was 0.33 eV (29% of the mean size) in rev-vdW-DF2, 0.49 (43%) in r²SCAN+rVV10, 0.33 (29%) in optB88-vdW and 0.29 (25%) in RPBE. In rev-vdW-DF2, all of them were too strong. RPBE's error is mostly that of NH₃ and two alkanes, which it binds too weakly or not at all. In rev-vdW-DF2, 7 differences between them of over 0.2 eV (0.61 on average) were 25% off, and 100% had the right sign. So rev-vdW-DF2 missed our pass mark (0.2 eV and 25%, with differences under 50% off and 85% right in sign). Trends between faces are barely tested. No measured case had a halogen, a precursor or a large ligand, or was on Mo or a compound.", "That check is of clean faces. Among spectators only two values were checked, water's binding among O on Ru and CO's barrier to burning among O on Rh (with 0.44 of a layer, against the measured 0.5), and the mean absolute error was 0.18 eV (20% of the mean size) in rev-vdW-DF2, 0.33 (37%) in r²SCAN+rVV10, 0.18 (21%) in optB88-vdW and 0.27 (30%) in RPBE. These are too few for a pass.", "A lower arrangement may exist. A fragment that is no step's reactant has seldom had such a start.", "Of 161 random states and tops on covered faces, a search twice as long from another seed found one lower by over 0.1 eV for 29 (18%), by 1.12 eV at most, and only a higher one for 25. It found one for 1 of the 2 that had none.", "In 14 random cases with no spin in the narrower cells, VASP's r²SCAN+rVV10 gave the saddles' heights over their two ends within 0.008 eV of this program's on average (1.0% of their mean size), and 0.04 eV at worst."], "search": "The learned potential PET-MAD relaxed 72 starts, and then 32 changes to the lowest. Some were set aside, as it broke up (1 start). Another learned potential relaxed the lowest again. DFT relaxed 3 of the proposed structures.", "reaction": "HCOOH(g) → HCOOH*", "its_energy_eV": {"covered": {"rev-vdW-DF2": -0.79, "r²SCAN+rVV10": -1.0, "optB88-vdW": -0.83, "RPBE": -0.08, "range": "0.92 eV, 136% of their mean size (0.21 eV without RPBE)", "signs": "agree"}}, "in_rev-vdW-DF2": {"bonded": "O to 1 Rh", "bonds_to_the_slab_Å": {"O1–Rh(s)": [2.15]}, "own_bonds_Å": {"O1–C2": 1.24, "C2–H3": 1.1, "C2–O4": 1.31, "O4–H5": 1.01}, "bader_charge_e": 0.02, "bader_charges_e": {"O1": -1.11, "C2": 1.57, "H3": 0.11, "O4": -1.09, "H5": 0.54}, "work_function_eV": {"the_layer_alone": 5.79, "with_it": 5.09}, "wavenumbers_cm-1": "45 76 91 147 242 249 657 668 979 1163 1308 1356 1610 2924 3014", "to_the_nearest_spectators_Å": ["H5–C(l) 3.03", "H5–C(l) 3.10", "O1–C(l) 3.22"], "structure_Å": "O1 0.00 0.00 2.17; C2 -0.01 0.79 3.11; H3 0.01 0.41 4.15; O4 -0.03 2.10 3.06; H5 -0.05 2.40 2.09; Rh(s) 0.00 0.28 0.03; C(l) -2.71 3.36 0.99; C(l) 2.69 3.36 0.99; C(l) 2.69 -1.31 0.98"}, "notes": ["So that value says nothing of the layer's effect, and isn't given."], "run_times": ["a search for a fragment's layers with the learned potential PET-MAD (78 atoms): 1,250 s on 16 vCPUs (AMD EPYC).", "anneals by molecular dynamics, and relaxations with a learned potential, and not DFT (68 atoms): 136 s on one shared H100.", "relaxations with a learned potential, and not DFT, 2 runs (68 to 73 atoms): 1 to 2 s each on one shared H100.", "rev-vdW-DF2 relaxation of a slab in our DFT code, 7 runs (68 to 73 atoms): 26 to 128 s each on 16 vCPUs (AMD EPYC).", "rev-vdW-DF2 single point on a slab in our DFT code, with a search for lower electronic states, 4 runs (68 to 73 atoms): 36 to 591 s each on 16 vCPUs (AMD EPYC, Intel Xeon).", "a search for a fragment's poses with the learned potential PET-MAD (69 atoms): 564 s on 16 vCPUs (AMD EPYC).", "a search for a fragment's poses among spectators with the learned potential PET-MAD (73 atoms): 409 s on 16 vCPUs (Intel Xeon).", "r²SCAN+rVV10 single point on a slab in our DFT code, with a search for lower electronic states, 2 runs (68 to 73 atoms): 338 to 537 s each on 16 vCPUs (AMD EPYC, Intel Xeon).", "optB88-vdW single point on a slab in our DFT code, with a search for lower electronic states, 2 runs (68 to 73 atoms): 56 to 57 s each on 16 vCPUs (AMD EPYC).", "RPBE single point on a slab in our DFT code, with a search for lower electronic states, 2 runs (68 to 73 atoms): 79 to 93 s each on 16 vCPUs (Intel Xeon).", "rev-vdW-DF2 force constants of an adsorbate by finite differences in our DFT code (73 atoms): 559 s on 16 vCPUs (Intel Xeon)."]}